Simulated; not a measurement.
{"formula": "Sc3Ni4P4", "space_group": "Immm", "property": "relaxed structure and formation energy", "method": {"name": "r²SCAN", "program": "dft", "known_error": "On compounds other than oxides and halides in our tests, it missed measured formation enthalpies by 0.06 eV per atom and volumes by 1.6% on average. Its competing phases and elements may have used one too. Put on one zero, their energies agreed within 0.13 meV per atom in nine of ten, but about one magnetic run in fifty ended in another state."}, "notes": ["A learned potential took the relaxation's first steps, and DFT finished it. No distortion of lower symmetry was looked for, except any that an order of spins or orbitals brings, so the crystal may be unstable against one.", "The hull is built from a list of measured and predicted phases of these elements, in the same method. Most of those were relaxed by a learned potential and then loosely by DFT, which in a few left the potential's cell as it was.", "In our tests the cohesive energies of 22 transition metals missed by 0.4 eV per atom on average, and a compound carries its elements' errors in proportion.", "The states at the Fermi level are averaged over about 0.1 eV.", "A label such as Sc1 counts that element's sites, in the structure's order.", "The formation energy is relative to hcp Sc (ferromagnetic in r²SCAN, unlike the real metal; the moments lower that metal by about 40 meV per Sc atom), ferromagnetic fcc Ni and black P (measured enthalpies usually start from red P or else from white P, which lies higher).", "Our list of phases has no other structure of this formula, so none was compared."], "values": {"formation_energy_eV_per_atom": -1.168, "energy_above_hull_meV_per_atom": 8, "cohesive_energy_eV_per_atom": 5.19, "band_gap_eV": 0.0, "states_at_fermi_level_per_eV_per_atom": 0.29, "unenhanced_sommerfeld_coefficient_mJ_per_K2_per_mol_of_atoms": 0.69, "density_g_per_cm3": 5.59, "volume_Å3_per_atom": 13.33, "magnetic_order": "none", "dimensions_of_bonding": 3, "is_polar": false, "nearest_neighbours_Å": {"Ni–P": 2.24, "Sc–P": 2.68}, "neighbours": {"Sc1": "6 P at 2.68 Å, 8 Ni at 3.11 Å and 4 Sc at 3.52 Å [ScP₆ octahedron]", "Sc2": "6 P (2 at 2.70 and 4 at 2.74 Å), 6 Ni (4 at 2.75 and 2 at 2.78 Å) and 3 Sc (1 at 3.10 and 2 at 3.52 Å) [2 more P at 3.36 Å]", "Ni": "4 P (1 at 2.24, 2 at 2.32 and 1 at 2.34 Å), 3 Ni (1 at 2.50 and 2 at 2.74 Å) and 5 Sc (2 at 2.75, 1 at 2.78 and 2 at 3.11 Å) [NiP₄ tetrahedron]", "P1": "2 Ni at 2.24 Å (146° apart), 1 P at 2.51 Å and 6 Sc (2 at 2.68 and 4 at 2.74 Å)", "P2": "6 Ni (4 at 2.32 and 2 at 2.34 Å) and 3 Sc (1 at 2.68 and 2 at 2.70 Å)"}, "lowest_mixture_of_other_formulas": [{"formula": "ScNi3P2", "space_group": "C2/m", "share_of_atoms": 0.545, "formation_energy_eV_per_atom": -0.951, "structure_is_from": "Alexandria"}, {"formula": "ScNiP", "space_group": "Pnma", "share_of_atoms": 0.273, "formation_energy_eV_per_atom": -1.281, "structure_is_from": "the Materials Project"}, {"formula": "ScP", "space_group": "Fm-3m", "share_of_atoms": 0.182, "formation_energy_eV_per_atom": -1.693, "structure_is_from": "the Materials Project"}], "energy_above_that_mixture_meV_per_atom": 8}, "structure": {"cell": {"a": 3.758, "b": 6.318, "c": 12.347}, "sites": [["Sc", "2a", 0, 0, 0], ["Sc", "4j", 0.5, 0, 0.3746], ["Ni", "8l", 0, 0.3023, 0.3262], ["P", "4h", 0, 0.1983, 0.5], ["P", "4i", 0, 0, 0.2174]], "relaxed_in": "r²SCAN", "before_relaxation": {"source": "a calculated one from the Alexandria database", "space_group": "Immm", "cell": {"a": 3.773, "b": 6.36, "c": 12.429}, "sites": [["Sc", "2a", 0, 0, 0], ["Sc", "4j", 0.5, 0, 0.375], ["Ni", "8l", 0, 0.3024, 0.3267], ["P", "4h", 0, 0.1968, 0.5], ["P", "4i", 0, 0, 0.2176]]}}, "notes_on_the_results": {"notes": ["Through its 6 P, Sc1 shares edges with 6 Sc and 8 Ni, and corners with 12 Sc (Sc–P–Sc 136 to 144°) and 4 Ni. Through its 6 P, Sc2 shares faces with 3 Sc, edges with 4 Sc and 6 Ni, and corners with 6 Sc (Sc–P–Sc 136 to 144°) and 8 Ni. Through its 4 P, Ni shares edges with 5 Sc and 3 Ni, and corners with 5 Sc and 10 Ni (Ni–P–Ni 108 to 153°).", "The relaxed crystal is itself among the listed phases, one from Alexandria.", "No lower state came from starting with parallel spins."]}, "run_times": {"relaxation_and_ground_state": ["The learned potential PET-OMat, first guess at the structure, which DFT may not use (11 atoms): 8 s on 4 vCPUs (Intel Xeon).", "r²SCAN single point, 5 runs (11 atoms): from 12 s (72 k-points, spin-polarised) to 25 s (240 k-points, spin-polarised, light settings) on 4 vCPUs (AMD EPYC), summing to 93 s.", "r²SCAN relaxation (11 atoms, 240 k-points, 5 steps): 8 s on 16 vCPUs (AMD EPYC).", "r²SCAN single point with band energies (11 atoms, 432 k-points, bands at 249 k-points): 12 s on 16 vCPUs (AMD EPYC).", "Together these used 12 vCPU-minutes."]}}